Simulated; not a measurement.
{"material": "amorphous SiO₂/largely crystalline HfO₂ with an oxide layer of 50% La and 50% Tm", "family": "dipole layers between amorphous silica and largely crystalline hafnia", "design": {"dopant": "La", "codopant": "Tm", "share": 50}, "added_cations_1e14_per_cm2": {"La": 3.63, "Tm": 3.63}, "method": "Learned potentials made this structure. NEP89 quenched the two films, and PET-MAD relaxed them, and then, with every mass set to 25 u, melted the middle of the stack at 5000 K, held it at 3200 K for 4.5 ps, cooled it to 1400 K in 9 ps and then to 100 K, and relaxed it. r²SCAN in our DFT code at 500 eV (PAW, Γ point, dipole correction) then relaxed it for up to 12 steps, towards 0.12 eV/Å. Atoms tagged 0 stayed where the potentials put them, and those tagged 2 moved as one body. The undoped stacks' and crystalline oxides' values were calculated beforehand in our DFT code, with the same PAW files. A threshold shift is the vacuum step of a blank, which is the same stack with a layer of HfO₂, less this stack's. The learned potential is poor for open 4f shells, so it melted Lu in place of Tm, and only the DFT relaxation tells the two apart. There Tm is trivalent, with its 4f electrons held in the core, so their levels are left out of the gap.", "check_against_measurements": "This method missed its check: for six elements, differences between mean shifts were 0.32 V off, where 0.25 was allowed and predicting no change gives 0.44. That supports a large change's direction, and not its size. The other quantities are unchecked. No measured shift was compared for Tm.", "limits": "There is no silicon channel, gate metal or fixed charge, and the layer was put at the interface by hand. The potentials have no explicit long-range electrostatics. PET-MAD's energies favour large dipoles more than r²SCAN's do, so it probably exaggerates differences between layers. The slab's free faces can set its gap. The melt's height is fixed by an assumed volume for each oxide, which the added thickness mostly repeats.", "note": "This is one small glass. Its step scatters from glass to glass by 0.6 to 1.2 V, depending on the layer, so only the mean of many is a prediction. A state's shares are as our DFT code divides it among the atoms, and another division would give other shares.", "caution": "Some of these results are doubtful; see the notes after them.", "zero_of_the_shifts": "The blank only adds HfO₂ to HfO₂, which should shift nothing, yet its vacuum step lies 0.26 ± 0.05 V from that of the stack with no layer, for an unknown cause. So the zero of these shifts is unsure by about that much, and those from the blank were mostly more negative than the measured ones.", "threshold_shift_of_all_cells_V": {"mean": -0.441, "standard_error": 0.075, "cells": 128, "mean_from_the_stack_with_no_layer": -0.177}, "r2SCAN": {"vacuum_step_hafnia_less_silica_eV": -0.277, "slab_gap_eV": 4.478, "highest_filled_state_shares": {"O": 0.95, "Si": 0.0, "Hf": 0.04, "Tm": 0.0, "La": 0.01}, "lowest_empty_state_shares": {"O": 0.38, "Si": 0.0, "Hf": 0.59, "Tm": 0.01, "La": 0.02}, "threshold_shift_V": -0.177, "largest_force_left_eV_per_angstrom": 0.077, "dopants": {"La": {"effective_coordination_number": 6.22, "oxygen_bond_angstrom": 2.485, "share_of_its_oxygens_on_Si": 0.45, "share_of_its_oxygens_on_Hf": 0.59}, "Tm": {"effective_coordination_number": 5.65, "oxygen_bond_angstrom": 2.24, "share_of_its_oxygens_on_Si": 0.47, "share_of_its_oxygens_on_Hf": 0.47}}, "Si_O_Si_bridges": 41, "oxygens_on_one_Si": 13, "O_O_bonds": 0}, "structure_from_the_learned_potentials": {"cell_angstrom": [10.5, 10.5, 30.0], "elements": "O O Si Si Si O O O Si O O Si O O Si O Si O Si Si O O O O O Si O Si O O O O Si O Si Si O O Si O O O O Si O O O O O O Si O O Si O O O O O O Si O Si O Si Si O O O Si Si O O O O O O O Hf O O Hf O Hf O Hf Hf O Hf O Hf Hf O O Hf O O O Hf O O O O O O Hf O O Hf O O Hf O O Hf O Hf O Hf O Hf Hf Hf O Hf O Hf O O O Hf O O O O O O O O O Hf O O Hf Tm O O La Tm O La La O O O O O Tm O O O La O Tm", "tags": "11100011100110011011101000011110000000100010011110101111001111101011100022111121112122111221121122212221122111211111211112212211121212112211111211111111111111111111", "positions_angstrom": [[6.371, 9.939, 11.219], [7.187, 2.872, 12.73], [0.876, 6.901, 11.351], [5.177, 0.056, 7.195], [10.236, 8.836, 7.581], [8.065, 0.122, 8.894], [9.242, 5.768, 16.538], [2.91, 0.044, 12.399], [6.079, 2.791, 11.55], [1.141, 4.42, 7.974], [4.697, 5.555, 6.014], [8.714, 4.718, 15.397], [5.791, 4.199, 10.822], [2.021, 5.082, 5.61], [1.091, 3.98, 6.408], [5.556, 8.168, 12.831], [6.215, 9.656, 12.84], [6.965, 6.523, 7.158], [9.789, 0.071, 9.973], [4.902, 5.1, 9.831], [1.223, 6.387, 9.84], [5.476, 10.496, 8.758], [8.124, 6.644, 9.6], [4.266, 1.364, 6.796], [8.49, 2.088, 7.165], [3.159, 6.142, 6.14], [2.283, 10.496, 5.824], [6.608, 0.304, 9.881], [1.097, 5.651, 12.405], [9.304, 4.835, 11.419], [5.096, 6.548, 10.615], [9.384, 10.019, 6.785], [2.674, 8.983, 6.338], [4.204, 9.258, 6.915], [2.622, 1.268, 6.808], [8.585, 3.684, 6.821], [8.774, 4.814, 8.002], [2.877, 6.382, 7.727], [1.43, 1.422, 9.75], [6.706, 0.15, 6.589], [2.934, 7.616, 5.456], [1.292, 8.655, 7.17], [10.335, 1.483, 9.322], [8.154, 0.487, 7.316], [1.854, 2.555, 6.23], [8.967, 0.2, 11.307], [3.299, 4.821, 9.686], [4.716, 2.546, 12.399], [4.337, 7.788, 16.879], [9.471, 7.399, 7.388], [3.533, 10.484, 13.941], [7.084, 4.106, 6.231], [7.342, 6.481, 12.067], [10.321, 4.608, 12.707], [6.532, 1.836, 10.318], [7.499, 10.001, 13.756], [10.009, 3.853, 5.975], [5.543, 4.683, 8.378], [1.043, 0.023, 10.714], [9.814, 7.338, 11.44], [8.607, 6.29, 11.107], [5.01, 5.752, 13.247], [1.478, 9.797, 12.149], [2.164, 1.002, 8.368], [5.732, 6.683, 12.151], [2.068, 5.464, 8.791], [0.368, 3.108, 12.915], [2.125, 2.454, 10.683], [4.904, 6.523, 19.118], [8.352, 6.4, 8.02], [6.032, 5.204, 6.904], [10.206, 9.215, 9.161], [9.369, 3.219, 22.899], [1.863, 10.079, 22.28], [9.974, 1.682, 21.086], [4.553, 1.202, 20.832], [5.134, 0.035, 13.725], [2.326, 3.193, 18.77], [3.306, 8.48, 22.729], [10.232, 8.36, 17.418], [7.481, 1.534, 17.727], [8.809, 8.879, 18.763], [9.948, 8.563, 24.544], [5.793, 3.613, 21.413], [1.894, 1.484, 24.205], [3.075, 1.443, 22.542], [6.024, 2.958, 17.464], [5.018, 5.571, 21.685], [6.186, 7.369, 20.497], [4.123, 3.261, 22.695], [8.681, 1.3, 22.695], [0.456, 10.499, 20.61], [10.499, 8.538, 20.24], [6.805, 4.635, 23.44], [5.943, 10.328, 21.578], [4.696, 4.592, 16.99], [9.76, 6.913, 22.658], [7.207, 7.626, 24.47], [5.931, 6.499, 23.519], [2.707, 10.188, 18.702], [9.874, 10.054, 22.404], [1.499, 3.435, 22.406], [1.975, 8.531, 24.359], [6.862, 1.825, 21.807], [2.222, 6.914, 18.613], [0.62, 6.806, 24.119], [1.717, 6.695, 22.42], [1.958, 1.543, 20.687], [3.435, 5.032, 18.598], [2.361, 5.011, 20.542], [1.886, 4.91, 24.428], [3.464, 1.511, 19.186], [7.587, 9.116, 20.706], [9.113, 3.212, 15.832], [9.561, 1.881, 17.337], [9.169, 0.496, 15.749], [8.714, 5.123, 22.66], [7.401, 9.003, 17.325], [0.843, 3.369, 20.384], [7.284, 4.453, 18.01], [1.111, 6.844, 20.431], [3.018, 5.056, 22.72], [0.506, 3.268, 24.1], [3.31, 3.955, 14.435], [8.376, 8.422, 23.065], [9.89, 1.302, 24.387], [3.68, 8.408, 18.751], [2.88, 1.324, 14.588], [1.274, 7.409, 15.473], [7.374, 10.216, 23.063], [0.552, 6.488, 17.075], [9.91, 5.093, 24.44], [0.969, 1.619, 16.733], [5.391, 8.271, 22.282], [10.145, 4.935, 21.039], [2.88, 8.08, 20.763], [3.936, 6.646, 23.78], [4.302, 10.404, 22.967], [5.239, 9.124, 19.837], [7.434, 6.8, 22.053], [8.72, 4.966, 19.295], [7.586, 4.437, 20.87], [4.257, 1.816, 17.401], [0.682, 10.152, 23.993], [2.663, 2.911, 16.245], [7.754, 6.923, 19.157], [9.923, 3.324, 18.835], [9.078, 1.313, 13.327], [5.566, 3.767, 14.168], [6.14, 2.259, 15.582], [6.469, 6.587, 17.062], [3.308, 6.702, 14.951], [9.53, 5.092, 14.028], [2.084, 5.046, 16.9], [7.124, 5.016, 15.215], [1.712, 8.203, 11.851], [4.939, 3.493, 19.521], [7.102, 0.195, 15.98], [10.359, 6.132, 18.963], [0.485, 10.183, 13.354], [9.819, 0.2, 18.836], [0.889, 9.81, 15.818], [3.026, 9.18, 14.696], [2.618, 2.665, 12.778]]}, "structure_after_r2SCAN": {"cell_angstrom": [10.5, 10.5, 30.0], "elements": "O O Si Si Si O O O Si O O Si O O Si O Si O Si Si O O O O O Si O Si O O O O Si O Si Si O O Si O O O O Si O O O O O O Si O O Si O O O O O O Si O Si O Si Si O O O Si Si O O O O O O O Hf O O Hf O Hf O Hf Hf O Hf O Hf Hf O O Hf O O O Hf O O O O O O Hf O O Hf O O Hf O O Hf O Hf O Hf O Hf Hf Hf O Hf O Hf O O O Hf O O O O O O O O O Hf O O Hf Tm O O La Tm O La La O O O O O Tm O O O La O Tm", "tags": "11100011100110011011101000011110000000100010011110101111001111101011100022111121112122111221121122212221122111211111211112212211121212112211111211111111111111111111", "positions_angstrom": [[6.3, 9.938, 11.163], [7.184, 2.812, 12.65], [0.845, 6.876, 11.29], [5.177, 0.056, 7.195], [10.236, 8.836, 7.581], [8.065, 0.122, 8.894], [9.172, 5.378, 16.434], [2.954, -0.054, 12.254], [6.098, 2.743, 11.462], [1.141, 4.42, 7.974], [4.697, 5.555, 6.014], [8.672, 4.461, 15.174], [5.774, 4.178, 10.806], [2.021, 5.082, 5.61], [1.091, 3.98, 6.408], [5.522, 8.088, 12.719], [6.183, 9.562, 12.749], [6.965, 6.523, 7.158], [9.755, 0.083, 9.939], [4.891, 5.081, 9.816], [1.17, 6.388, 9.773], [5.476, 10.496, 8.758], [8.106, 6.661, 9.588], [4.266, 1.364, 6.796], [8.49, 2.088, 7.165], [3.159, 6.142, 6.14], [2.283, 10.496, 5.824], [6.621, 0.305, 9.856], [1.109, 5.607, 12.312], [9.33, 4.802, 11.295], [5.11, 6.531, 10.558], [9.384, 10.019, 6.785], [2.674, 8.983, 6.338], [4.204, 9.258, 6.915], [2.622, 1.268, 6.808], [8.585, 3.684, 6.821], [8.774, 4.814, 8.002], [2.877, 6.382, 7.727], [1.37, 1.452, 9.689], [6.706, 0.15, 6.589], [2.934, 7.616, 5.456], [1.292, 8.655, 7.17], [10.288, 1.483, 9.248], [8.154, 0.487, 7.316], [1.854, 2.555, 6.23], [8.907, 0.204, 11.248], [3.286, 4.826, 9.686], [4.726, 2.401, 12.251], [4.276, 7.487, 16.541], [9.471, 7.399, 7.388], [3.504, 10.332, 13.829], [7.084, 4.106, 6.231], [7.346, 6.4, 12.048], [10.348, 4.529, 12.57], [6.582, 1.856, 10.202], [7.494, 9.85, 13.614], [10.009, 3.853, 5.975], [5.543, 4.683, 8.378], [1.012, 0.074, 10.67], [9.792, 7.312, 11.437], [8.603, 6.257, 11.075], [5.008, 5.653, 13.157], [1.486, 9.758, 12.039], [2.164, 1.002, 8.368], [5.738, 6.603, 12.09], [2.068, 5.464, 8.791], [0.37, 3.023, 12.751], [2.066, 2.541, 10.542], [4.833, 6.22, 18.756], [8.352, 6.4, 8.02], [6.032, 5.204, 6.904], [10.206, 9.215, 9.161], [9.329, 2.915, 22.525], [1.823, 9.775, 21.906], [9.92, 1.382, 20.709], [4.486, 0.855, 20.45], [5.123, -0.125, 13.724], [2.291, 2.907, 18.389], [3.266, 8.176, 22.355], [10.12, 8.057, 17.126], [7.392, 1.243, 17.52], [8.7, 8.597, 18.454], [9.908, 8.259, 24.17], [5.782, 3.316, 21.076], [1.854, 1.18, 23.831], [3.035, 1.139, 22.168], [5.949, 2.664, 17.277], [4.99, 5.292, 21.304], [6.111, 7.036, 20.144], [4.083, 2.957, 22.321], [8.64, 0.996, 22.321], [0.414, 10.208, 20.241], [10.448, 8.257, 19.894], [6.764, 4.332, 23.066], [5.9, 10.018, 21.209], [4.6, 4.244, 16.637], [9.72, 6.609, 22.284], [7.166, 7.322, 24.096], [5.891, 6.196, 23.145], [2.585, 9.869, 18.343], [9.834, 9.75, 22.03], [1.458, 3.131, 22.032], [1.935, 8.227, 23.985], [6.81, 1.52, 21.427], [2.158, 6.666, 18.259], [0.58, 6.502, 23.745], [1.677, 6.391, 22.046], [1.898, 1.263, 20.323], [3.366, 4.779, 18.257], [2.315, 4.728, 20.167], [1.846, 4.606, 24.054], [3.382, 1.186, 18.836], [7.55, 8.821, 20.352], [9.022, 2.909, 15.477], [9.458, 1.582, 17.079], [9.058, 0.22, 15.556], [8.673, 4.819, 22.286], [7.299, 8.709, 17.02], [0.789, 3.092, 20.018], [7.176, 4.183, 17.701], [1.062, 6.582, 20.088], [2.977, 4.752, 22.346], [0.466, 2.964, 23.726], [3.211, 3.837, 14.187], [8.336, 8.118, 22.691], [9.85, 0.999, 24.013], [3.627, 8.126, 18.389], [2.875, 1.193, 14.42], [1.139, 7.171, 15.166], [7.333, 9.912, 22.689], [0.476, 6.228, 16.772], [9.87, 4.79, 24.066], [0.87, 1.378, 16.462], [5.35, 7.967, 21.908], [10.089, 4.623, 20.688], [2.858, 7.786, 20.403], [3.896, 6.342, 23.406], [4.261, 10.1, 22.593], [5.207, 8.808, 19.454], [7.393, 6.502, 21.682], [8.676, 4.702, 18.905], [7.542, 4.148, 20.487], [4.203, 1.466, 17.079], [0.642, 9.849, 23.619], [2.581, 2.682, 16.016], [7.699, 6.647, 18.81], [9.871, 3.058, 18.487], [9.066, 1.268, 13.311], [5.49, 3.607, 14.076], [6.135, 2.05, 15.369], [6.4, 6.348, 16.725], [3.154, 6.395, 14.646], [9.573, 4.982, 13.912], [2.014, 4.824, 16.576], [7.115, 4.838, 14.947], [1.711, 8.174, 11.718], [4.889, 3.176, 19.201], [6.941, -0.054, 15.743], [10.338, 5.847, 18.666], [0.495, 10.132, 13.235], [9.76, -0.082, 18.484], [0.802, 9.56, 15.647], [2.939, 9.024, 14.518], [2.606, 2.513, 12.613]]}, "notes_on_the_results": {"known_limit": "Where our DFT code holds a lanthanide's 4f shell in the core, it uses pslibrary's PAW files with an added f projector. That projector was set by agreement with VASP, so a repeat in VASP isn't wholly independent. "}, "run_times": ["melt and quench of 2 cells with the learned potential PET-MAD, 64 runs (164 atoms): 2,121 to 5,505 s each on 4 vCPUs (AMD EPYC, Intel Xeon).", "r²SCAN relaxation in our DFT code, 128 runs (164 atoms): 119 to 1,366 s each on 16 vCPUs (AMD EPYC, Intel Xeon).", "HSE06 single point in our DFT code, 4 runs (164 atoms): 464 to 1,400 s each on 16 vCPUs (AMD EPYC, Intel Xeon)."]}